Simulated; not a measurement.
{"formula": "Ni2Pd5Au5", "space_group": "C2/m", "property": "orbital make-up of the electronic states", "method": {"name": "r²SCAN, with Löwdin's projections of the states", "program": "our DFT code", "known_error": "In our tests on 61 crystals, our DFT code and VASP agreed within 0.05 eV on a centre and 1 point on a share nine times in ten, but another choice of orbitals often changes a share by 10 to 60% of itself, and typically moves a centre by 0.1 eV, or by 0.3 for an early metal's d and 0.7 for a metal's p."}, "notes": ["Our DFT code projects the states on free atoms' orbitals, made orthogonal by Löwdin's method, and our own script averages over energy, so counts and shares are approximate.", "A shell's centre is the mean energy of the middle 80% of its filled states, over all its element's atoms, and its marks are the means around their 10% and 90% points. Its count includes its share of the bonds, so a formally empty shell has one too.", "Energies are from the Fermi level, and states are counted down to −12 eV. A shell may have gaps between its marks, so its centre is a mean and needn't be a level. Weight in a distant band can pull a mark far out, and the centre too.", "Densities of states are of both spins, and are converged to about 5%, except beside narrow peaks and in dips. Those at the Fermi level are averaged over about 0.1 eV, so beside a steep edge they take in its tail.", "The rest of the states lies in shells that aren't named, such as most elements' outer s, or in no orbital, as between the atoms. Most metals' empty p shells aren't projected on, so their neighbours' counts and shares take in part of that weight.", "These states are calculated without spin–orbit coupling, which would split Au 5d.", "The remaining notes are on the crystal's structure and ground state.", "r²SCAN can give a metal moments that are too large, or that the real one lacks, and can choose the wrong order."], "caution": "The crystal's structure or ground state is in some doubt; see the notes after the results.", "structure": {"cell": {"a": 12.067, "b": 3.922, "c": 8.789, "beta": 117.28}, "sites": [["Ni", "4i", 0.3323, 0, 0.0028], ["Pd", "2a", 0, 0, 0], ["Pd", "4i", 0.0904, 0, 0.7665], ["Pd", "4i", 0.1671, 0, 0.5006], ["Au", "2d", 0, 0.5, 0.5], ["Au", "4i", 0.2483, 0, 0.2336], ["Au", "4i", 0.419, 0, 0.7566]], "relaxed_in": "r²SCAN", "starting_structure": "a calculated one from the Alexandria database"}, "values": {"filled_shells": {"Ni 3d": {"electrons_per_atom": 8.7, "centre_eV": -2.1, "lower_mark_eV": -4.1, "upper_mark_eV": -0.7}, "Pd 4d": {"electrons_per_atom": 9.4, "centre_eV": -2.31, "lower_mark_eV": -5.0, "upper_mark_eV": -0.7}, "Au 5d": {"electrons_per_atom": 9.7, "centre_eV": -4.29, "lower_mark_eV": -5.9, "upper_mark_eV": -1.7}}, "states_at_the_fermi_level_per_eV_per_atom": 0.63, "mean_states_per_eV_per_atom_in_ranges_from_the_fermi_level": {"−1.5 to 0 eV": 1.49, "−0.3 to 0 eV": 0.69, "0 to 0.3 eV": 0.59, "0 to 1.5 eV": 0.39}, "shares_at_the_fermi_level_percent": {"Ni 3d": 36, "Pd 4d": 34, "Au 5d": 11, "the rest": 19}, "states_at_the_fermi_level_per_eV_per_atom_of_its_element": {"Ni 3d": 1.37, "Pd 4d": 0.52, "Au 5d": 0.16}}, "ground_state": {"method": "r²SCAN", "program": "our DFT code", "energy_above_hull_meV_per_atom": 56, "magnetic_order": "ferromagnetic", "kind_of_order_is_decided_in_this_method": false}, "notes_on_the_results": {"notes": ["Within 1.5 eV of the Fermi level the density of states, per eV and atom and averaged over about 0.1 eV, is highest (2.07) at −0.90 eV. Within 1.5 eV of the Fermi level it is lowest (0.27) at +1.35 eV.", "The remaining notes are on the crystal's structure and ground state.", "The magnetic order is undecided, since the lowest states are too close to rank with confidence."]}, "run_times": {"this_property": ["Our DFT code, r²SCAN single point with density of states, with its SCF unconverged (12 atoms, 10×10×10 k-mesh, 19×19×19 k-mesh for the density of states, spin-polarised): 11 min on 16 vCPUs (Intel Xeon).", "Our DFT code, r²SCAN single point with density of states (12 atoms, 10×10×10 k-mesh, 19×19×19 k-mesh for the density of states, spin-polarised): 18 min on 32 vCPUs (Intel Xeon).", "Together these used 12 vCPU-hours."]}}